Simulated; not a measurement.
{"formula": "NiS2", "space_group": "Pa-3", "property": "the gap and the moments in a hybrid functional", "method": {"name": "a hybrid functional, starting from the crystal as relaxed in r²SCAN", "program": "dft", "settings": {"hybrid": "B3LYP"}, "run_in": "B3LYP", "as_run": ["The DFT code calculated the crystal as relaxed in r²SCAN, with no atom moved and in its magnetic order, in B3LYP, which has 20% exact exchange at every range, with parameters fitted to molecules."], "in_general": "Bands and any moments are made self-consistent in the hybrid from the ground state's magnetic order, with atoms held and without spin–orbit coupling. The less a crystal screens, the more exact exchange it needs. In our tests against 125 nonmagnetic solids' measured gaps, HSE06 was mostly nearer where PBE0 gave under 5 eV, which averaged 0.5 too wide. PBE0 was nearer above. Beyond 6.5 eV both fell short. The DFT code gives the levels and the moments, and our own scripts find the band edges among them."}, "notes": ["The DFT code calculated the crystal as relaxed in r²SCAN, with no atom moved and in its magnetic order, in B3LYP, which has 20% exact exchange at every range, with parameters fitted to molecules."], "values": {"band_gap_by_B3LYP_in_eV": 2.19}, "structure": {"cell": {"a": 5.695}, "sites": [["Ni", "4a", 0, 0, 0], ["S", "8c", 0.3953, 0.3953, 0.3953]], "relaxed_in": "r²SCAN", "starting_structure": "a measured one from the Crystallography Open Database"}, "notes_on_the_results": {"notes": ["Band gap (B3LYP): 2.19 eV, indirect. The least direct gap is 2.44 eV. That is in the zone of the magnetic cell, which is twice as large as the crystal's primitive cell and folds its bands. r²SCAN's own gap is 0.55 eV, and its least direct gap is 0.82 eV.", "Moments in B3LYP: Ni 1.42 (1.30 before) μB, with a net moment of 0.00 μB per formula unit."]}, "run_times": {"this_calculation": ["B3LYP single point, with its SCF unconverged, 2 runs (24 atoms, 3×3×3 k-mesh, spin-polarised): 4.0 to 5.2 min each on 16 vCPUs (Intel Xeon).", "PBEsol+U single point, 6 runs (24 atoms, 2×2×2 k-mesh, spin-polarised): 13 to 70 s each on 4 vCPUs (Intel Xeon), summing to 5.4 min.", "PBEsol+U search for the lowest filling of the orbitals (24 atoms, 2×2×2 k-mesh, spin-polarised, light settings): 2.0 min on 4 vCPUs (Intel Xeon).", "B3LYP single point (24 atoms, 3×3×3 k-mesh, spin-polarised): 3.7 min on 16 vCPUs (Intel Xeon).", "B3LYP single point with band energies (24 atoms, 3×3×3 k-mesh, bands at 5 k-points, spin-polarised): 5.2 min on 16 vCPUs (AMD EPYC).", "Together these used 5.3 vCPU-hours."]}}